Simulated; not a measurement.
{"formula": "Cr4Fe", "space_group": "C2/m", "property": "Bader charges", "method": {"name": "r²SCAN, with Bader's analysis of the density", "program": "our DFT code", "known_error": "In our tests on over 100 crystals, our DFT code's and VASP's mean charges of an element differed by 0.01 e in the median, and by about 0.3 e at most, in perchlorates, where our DFT code's match a calculation with all the electrons."}, "notes": ["Sites are numbered by element in the order of the structure's list, and are given only where an element's atoms differ by 0.05 e or more.", "A Bader charge is not an oxidation state: in a salt it's usually smaller, and in an alloy it also counts how the atoms share the space.", "Our own script averages the atoms' charges, and gives any maximum of the density on a bond between two like atoms of a non-metal or metalloid to those atoms.", "Electrons between the atoms, as in an electride, count as an atom's unless the density has a maximum there.", "The remaining notes are on the crystal's structure and ground state.", "r²SCAN puts the magnetic metals Cr, Fe and Co too low in energy beside many of their compounds, so one that has been made can seem unstable, most of all where that element is among its competing phases.", "r²SCAN can give a metal moments that are too large, or that the real one lacks, and can choose the wrong order."], "structure": {"cell": {"a": 12.041, "b": 4.139, "c": 2.52, "beta": 98}, "sites": [["Cr", "4i", 0.1982, 0, 0.7962], ["Cr", "4i", 0.4016, 0, 0.5877], ["Fe", "2a", 0, 0, 0]], "relaxed_in": "r²SCAN", "starting_structure": "a calculated one from the Alexandria database"}, "values": {"mean_charges_e": {"Cr": 0.12, "Fe": -0.5}, "charges_of_unlike_sites_e": {"Cr1": 0.09, "Cr2": 0.16}, "mean_basin_volumes_Å3": {"Cr": 12.2, "Fe": 13.4}}, "ground_state": {"method": "r²SCAN", "program": "our DFT code", "energy_above_hull_meV_per_atom": 157, "magnetic_order": "antiferromagnetic"}, "run_times": {"this_property": ["Our DFT code, r²SCAN single point with Bader charges (10 atoms, 324 k-points, spin-polarised): 29 s on 16 vCPUs (AMD EPYC)."]}}